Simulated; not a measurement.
{"formula": "Y3RhIr2Al2Sn", "space_group": "Amm2", "property": "electric field gradients and quadrupole couplings", "method": {"name": "r²SCAN", "program": "dft", "known_error": "These runs use's own PAW data, which differ from the ground state's."}, "notes": ["The gradients are for atoms at rest. Vzz is the tensor's principal value of largest size. A coupling is the size of eQVzz/h, for the isotope's tabulated quadrupole moment Q (Stone, IAEA, INDC(NDS)-0833, 2021). A site's number counts its element's sites in the structure's order.", "Spin–orbit coupling is left out, which can move the gradients at and beside Ir and Sn. In our tests it moved some heavy elements' by next to nothing, and Bi's in Bi₂Se₃ by over half.", "At Y1, Y2, Rh, Al and Sn, a coarser mesh of k-points may change the gradient by up to a quarter, or by 0.04 × 10²¹ V/m² where it is small."], "structure": {"cell": {"a": 4.034, "b": 12.307, "c": 7.157}, "sites": [["Y", "2a", 0, 0, 0], ["Y", "4d", 0, 0.2074, 0.3804], ["Rh", "2a", 0, 0, 0.6038], ["Ir", "4e", 0.5, 0.1724, 0.0818], ["Al", "4e", 0.5, 0.1207, 0.7151], ["Sn", "2b", 0.5, 0, 0.3452]], "relaxed_in": "r²SCAN", "starting_structure": "a calculated one from the Open Quantum Materials Database"}, "values": {"sites": {"Y1": {"Vzz_1e21_V_per_m2": -1.98, "asymmetry": 0.34}, "Y2": {"Vzz_1e21_V_per_m2": -5.23, "asymmetry": 0.31}, "Rh": {"Vzz_1e21_V_per_m2": -1.17, "asymmetry": 0.6}, "Ir": {"Vzz_1e21_V_per_m2": 31.3, "asymmetry": 0.21, "Vzz_axis": "along a", "isotope": "191Ir", "quadrupole_coupling_size_MHz": 618, "highest_NQR_line_MHz": 311}, "Al": {"Vzz_1e21_V_per_m2": 0.92, "asymmetry": 0.41, "isotope": "27Al", "quadrupole_coupling_size_MHz": 3.25, "highest_NQR_line_MHz": 0.945}, "Sn": {"Vzz_1e21_V_per_m2": -5.33, "asymmetry": 0.17}}}, "ground_state": {"method": "r²SCAN", "program": "dft", "energy_above_hull_meV_per_atom": 76, "magnetic_order": "none"}, "notes_on_the_results": {"notes": ["By Löwdin's projections in the DFT code, Ir's d orbitals hold 8.22 electrons, and dxy + dx²−y² − (dxz + dyz)/2 − dz² is −0.05, with z along the axis of Vzz. These counts move charge from anions to cations, so they compare only between sites with like neighbours, and to about 0.03 electron. A positive imbalance makes Vzz more positive, but uneven p orbitals, which aren't counted, often outweigh it.", "The gradient at Ir is less sure than the known error says."]}, "run_times": {"this_property": ["r²SCAN single point with electric field gradients (9 atoms, 2,448 k-points): 5.4 min on 4 vCPUs (Intel Xeon).", "r²SCAN single point with electric field gradients on a coarser k-mesh as a check (9 atoms, 1,092 k-points): 2.7 min on 4 vCPUs (Intel Xeon).", "r²SCAN single point (9 atoms, 480 k-points): 34 s on 4 vCPUs (AMD EPYC).", "Together these used 35 vCPU-minutes."]}}